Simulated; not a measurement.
{"formula": "WMoNi2P4", "space_group": "P-6m2", "property": "relaxed structure and formation energy", "method": {"name": "r²SCAN", "program": "our DFT code", "known_error": "On compounds other than oxides and halides in our tests, it missed measured formation enthalpies by 0.06 eV per atom and volumes by 1.6% on average. Its competing phases and elements may have used any of our builds. Put on one zero, their energies agreed within 0.13 meV per atom in nine of ten, but about one magnetic run in fifty ended in another state."}, "notes": ["A learned potential took the relaxation's first steps, and DFT finished it. No distortion of lower symmetry was looked for, except any that an order of spins or orbitals brings, so the crystal may be unstable against one.", "The values with spin–orbit coupling rest on a further run, with no atom moved. All the others leave it out. In our tests on six compounds, our DFT code and VASP differed by 0.01 eV per atom on average in the coupling's effect on the formation energy.", "The hull is built from a list of measured and predicted phases of these elements, in the same method. Most of those were relaxed by a learned potential and then loosely by DFT, which in a few left the potential's cell as it was.", "In our tests the cohesive energies of 22 transition metals missed by 0.4 eV per atom on average, and a compound carries its elements' errors in proportion.", "The states at the Fermi level are averaged over about 0.1 eV.", "A label such as P1 counts that element's sites, in the structure's order."], "values": {"formation_energy_eV_per_atom": -0.568, "energy_above_hull_meV_per_atom": 0, "cohesive_energy_eV_per_atom": 5.12, "band_gap_eV": 0.0, "states_at_fermi_level_per_eV_per_atom": 0.25, "unenhanced_sommerfeld_coefficient_mJ_per_K2_per_mol_of_atoms": 0.58, "density_g_per_cm3": 8.07, "volume_Å3_per_atom": 13.4, "magnetic_order": "none", "formation_energy_with_spin_orbit_eV_per_atom": -0.557, "band_gap_with_spin_orbit_eV": 0.0, "states_at_fermi_level_with_spin_orbit_per_eV_per_atom": 0.25, "dimensions_of_bonding": 3, "is_polar": false, "nearest_neighbours_Å": {"Ni–P": 2.29, "Mo–P": 2.46, "W–P": 2.46}, "neighbours": {"W": "6 P at 2.46 Å, 2 Ni at 2.79 Å and 6 W at 3.33 Å [WP₆ trigonal prism]", "Mo": "6 P at 2.46 Å, 2 Ni at 2.78 Å and 6 Mo at 3.33 Å [MoP₆ trigonal prism]", "Ni": "6 P (3 at 2.29 and 3 at 2.30 Å), 1 Mo at 2.78 Å and 1 W at 2.79 Å [NiP₆ octahedron, angles 87 to 93°]", "P1": "3 Ni at 2.30 Å and 3 W at 2.46 Å", "P2": "3 Ni at 2.29 Å and 3 Mo at 2.46 Å"}, "shortest_distances_of_other_pairs_Å": {"Ni–Ni": 3.33}, "lowest_mixture_of_other_formulas": [{"formula": "MoNiP2", "space_group": "P6_3/mmc", "share_of_atoms": 0.5, "formation_energy_eV_per_atom": -0.628, "structure_is_from": "the Materials Project"}, {"formula": "WNiP2", "space_group": "P6_3/mmc", "share_of_atoms": 0.5, "formation_energy_eV_per_atom": -0.507, "structure_is_from": "the Materials Project"}], "energy_above_that_mixture_meV_per_atom": 0}, "structure": {"cell": {"a": 3.331, "c": 11.153}, "sites": [["W", "1a", 0, 0, 0], ["Mo", "1b", 0, 0, 0.5], ["Ni", "2g", 0, 0, 0.2505], ["P", "2h", "1/3", "2/3", 0.138], ["P", "2i", "2/3", "1/3", 0.3627]], "relaxed_in": "r²SCAN", "before_relaxation": {"source": "a calculated one from the Open Quantum Materials Database", "space_group": "P-6m2", "cell": {"a": 3.337, "c": 11.221}, "sites": [["W", "1a", 0, 0, 0], ["Mo", "1b", 0, 0, 0.5], ["Ni", "2g", 0, 0, 0.2501], ["P", "2h", "1/3", "2/3", 0.1374], ["P", "2i", "2/3", "1/3", 0.3629]]}}, "notes_on_the_results": {"notes": ["Through its 6 P, W shares faces with 2 Ni, edges with 6 W, and corners with 12 Ni. Through its 6 P, Mo shares faces with 2 Ni, edges with 6 Mo, and corners with 12 Ni. Through its 6 P, Ni shares faces with 1 W and 1 Mo, edges with 6 Ni, and corners with 6 W and 6 Mo.", "The formation energy is relative to bcc W, bcc Mo, ferromagnetic fcc Ni and black P (measured enthalpies usually start from red P or else from white P, which lies higher).", "Another structure of this formula, one from our own calculations in space group Pmmn, lies 1 meV per atom below the crystal, which counts as a tie, and has nearly the same volume.", "No lower state came from starting with parallel spins.", "Its electrons could fill whole bands, but these overlap the next by at least 0.97 eV."]}, "run_times": {"relaxation_and_ground_state": ["The learned potential PET-OMat, first guess at the structure, which DFT may not use (8 atoms): 12 s on 4 vCPUs (AMD EPYC).", "Our DFT code, r²SCAN single point, 5 runs (8 atoms): from 11 s (98 k-points, spin-polarised) to 17 s (484 k-points, spin-polarised, light settings) on 4 vCPUs (AMD EPYC), summing to 74 s.", "Our DFT code, r²SCAN relaxation (8 atoms, 484 k-points, 6 steps): 22 s on 4 vCPUs (AMD EPYC).", "Our DFT code, r²SCAN relaxation (8 atoms, 1,125 k-points, 5 steps): 10 s on 16 vCPUs (AMD EPYC).", "Our DFT code, r²SCAN single point with band energies (8 atoms, 576 k-points, bands at 184 k-points): 32 s on 4 vCPUs (AMD EPYC).", "Our DFT code, r²SCAN single point with density of states (8 atoms, 243 k-points, 1,944-point k-mesh for the density of states): 19 s on 4 vCPUs (AMD EPYC).", "Our DFT code, r²SCAN+SOC single point with density of states (8 atoms, 243 k-points, 1,944-point k-mesh for the density of states): 19 s on 16 vCPUs (AMD EPYC).", "Together these used 18 vCPU-minutes."]}}